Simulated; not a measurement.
{"material": "amorphous Ti₄₈La₃₅Nb₁₇ oxide", "family": "optical oxide films and glasses", "design": {"base": "Ti", "second": "La", "second_percent": 35, "third": "Nb", "third_percent": 17, "fourth": null, "fourth_percent": 0}, "nominal_atomic_percent": {"La": 12.03, "Nb": 5.84, "O": 65.64, "Ti": 16.49}, "method": "One cell of this glass, which learned potentials quenched from the melt and DFT then relaxed. One cell's values scatter about the glass's. Springs kept the hot anions from pairing. So fast a quench leaves more disorder than a real glass has, and the composition may really crystallise or unmix. VASP then calculated the cells in r²SCAN+rVV10 at one k-point, without spin. A cell counts as relaxed if no force is over 0.15 eV/Å. A learned potential proposes how the ions follow a strain or a field, and directions in which it slides are pinned. That can leave one cell's modulus a fifth too high. The moduli are Voigt's averages, an upper bound. Neighbours are counted within 1.32 times the cation's usual distance to its three nearest anions, and their means are over the cations. The mean bond length averages each kind of bond's median. The formation energy is from the elements' crystals and molecules, whose runs had their own cutoff and k-meshes, with no correction. The electrons' responses are plain r²SCAN's. The spectrum is of independent electrons on a finer mesh, with the empty bands raised by HSE06's shift. Tauc's line is fitted where α is 30,000 to 200,000 per cm, and no gap is given where it ends well below the cells' lowest transitions. The index is at 633 nm, from ε∞ in a finite field, with that spectrum's dispersion.", "check_against_measurements": {"summary": "Against measurements on dense films and bulk glasses of oxides and oxynitrides, this method's mean error, and its root-mean-square error in a change, were: density 1% low and 5% (45 cases); Young's modulus 18% low and 21% (29 cases); index 1% high and 3% (34 cases); dielectric constant κ 3% low and 37% (76 cases); Tauc gap 13% low and 23% (31 cases, and 1 with no value). Over amorphous materials of all sorts, they were 1% high and 2% for 50 bond lengths, and 1% high and 13% for 53 coordination numbers. No formation energy or thermal conductivity was compared.", "properties": {"density": {"bar": "met", "least_change_taken_as_resolved": "12%"}, "Young's modulus": {"bar": "missed, with an error in a change of 21% (23% among films), against a bar of 11% and 64% for predicting no change", "least_change_taken_as_resolved": "26%"}, "refractive index": {"bar": "missed, with an error in a change of 4.1% among films, against a bar of 3.5% and 19% for predicting no change", "least_change_taken_as_resolved": "7%"}, "dielectric constant κ": {"bar": "missed, with an error in a change of 37% (45% among films), against a bar of 15% and 90% for predicting no change", "least_change_taken_as_resolved": "57%"}, "Tauc gap": {"bar": "missed, with an error in a change of 23%, against a bar of 9% and 39% for predicting no change", "least_change_taken_as_resolved": "26%"}, "mean bond length": {"bar": "missed, with an error in a change of 2.7% among films, against a bar of 2% and 22% for predicting no change", "least_change_taken_as_resolved": "4%"}, "mean coordination number": {"bar": "missed, with an error in a change of 13% (15% among films), against a bar of 10% and 69% for predicting no change", "least_change_taken_as_resolved": "17%"}}}, "known_limit": "In the comparison with measurements, five of nine films with much La or Zr had a calculated κ of 1.6 to 1.8 times the measured one, though two of LaLuO₃ had a third too little. So a rise in κ that comes from adding either may not be real.", "atoms_in_the_cell": {"La": 12, "Nb": 6, "O": 65, "Ti": 16}, "density_g_per_cm3": 4.899, "youngs_modulus_gpa": 94.028, "mean_coordination": 6.118, "mean_bond_length_angstrom": 2.184, "formation_energy_ev_per_atom": -3.412, "static_dielectric_constant": 23.75, "refractive_index": 2.174, "tauc_gap_ev": 4.439, "bulk_modulus_gpa": 84.717, "shear_modulus_gpa": 35.752, "electronic_dielectric_constant": 4.512, "hse06_gap_between_levels_at_gamma_ev": 4.535, "failures": [], "structure_from_the_learned_potential": {"cubic_cell_side_angstrom": 11.123, "positions_angstrom": {"La": [[2.655, 9.27, 8.532], [7.002, 10.447, 10.095], [5.2, 10.422, 5.647], [6.938, 8.434, 2.51], [7.761, 2.152, 4.201], [10.626, 9.736, 5.012], [8.973, 6.178, 5.04], [8.396, 5.77, 10.184], [10.012, 3.952, 2.076], [1.919, 4.787, 4.078], [1.648, 1.527, 6.747], [5.193, 6.045, 5.469]], "Nb": [[2.249, 5.177, 7.573], [10.3, 7.678, 2.133], [4.794, 1.274, 8.409], [5.778, 7.408, 8.663], [0.526, 2.985, 10.169], [3.847, 8.914, 0.342]], "O": [[9.615, 7.918, 6.637], [5.798, 10.875, 7.936], [7.412, 8.122, 8.953], [8.227, 10.198, 1.167], [10.731, 2.37, 0.464], [6.136, 3.688, 5.788], [2.714, 6.401, 6.048], [1.625, 6.854, 8.585], [1.207, 0.665, 1.831], [8.801, 7.113, 1.164], [5.765, 1.374, 10.089], [2.642, 9.336, 1.926], [0.751, 0.515, 4.66], [4.269, 4.355, 4.091], [6.15, 5.757, 7.704], [2.193, 3.401, 2.117], [5.81, 6.217, 10.244], [3.592, 5.231, 8.863], [4.872, 8.887, 9.767], [10.912, 11.097, 7.141], [0.408, 1.362, 9.155], [5.096, 3.216, 8.243], [5.388, 10.261, 0.868], [2.807, 7.493, 10.783], [1.59, 8.301, 4.113], [9.95, 3.877, 9.357], [3.087, 0.617, 8.609], [8.926, 11.02, 8.674], [10.957, 9.568, 2.409], [9.195, 8.239, 3.645], [2.386, 2.704, 10.558], [0.223, 3.101, 3.806], [1.106, 3.739, 8.198], [10.296, 2.529, 6.678], [0.078, 5.623, 6.794], [4.732, 8.066, 7.212], [4.359, 1.453, 6.471], [6.917, 6.973, 4.387], [6.626, 1.797, 1.748], [0.4, 7.849, 0.621], [2.696, 2.183, 4.504], [9.332, 1.442, 2.59], [7.678, 2.089, 7.313], [8.591, 4.18, 3.871], [0.747, 4.99, 10.956], [8.562, 4.735, 7.16], [3.021, 10.026, 6.194], [0.255, 9.145, 8.955], [2.611, 6.269, 2.574], [1.039, 8.48, 6.665], [10.684, 10.734, 11.069], [6.991, 3.907, 9.541], [4.173, 8.12, 4.488], [3.87, 1.26, 1.746], [10.387, 6.736, 9.417], [8.039, 4.025, 0.726], [4.694, 7.831, 1.728], [5.4, 1.545, 4.074], [6.073, 10.33, 3.463], [8.302, 1.368, 10.904], [2.445, 10.118, 10.768], [8.697, 0.224, 5.541], [2.97, 3.886, 6.395], [10.78, 6.113, 3.074], [4.932, 3.707, 0.194]], "Ti": [[0.998, 6.677, 10.434], [3.167, 7.85, 2.925], [5.45, 0.497, 2.2], [10.675, 10.788, 9.147], [9.337, 0.485, 1.074], [1.063, 10.198, 1.114], [6.92, 3.714, 7.457], [10.923, 7.52, 7.768], [3.363, 2.812, 0.956], [7.036, 2.664, 0.085], [9.233, 0.957, 7.057], [5.146, 4.536, 9.711], [4.429, 2.785, 5.004], [10.281, 4.122, 7.584], [1.282, 1.686, 3.409], [2.543, 8.286, 5.598]]}}, "structure_relaxed_by_dft": {"cubic_cell_side_angstrom": 11.096, "positions_angstrom": {"La": [[2.667, 9.221, 8.495], [6.991, 10.441, 10.077], [5.177, 10.368, 5.65], [6.931, 8.392, 2.525], [7.722, 2.138, 4.25], [10.586, 9.717, 4.999], [8.948, 6.168, 5.047], [8.388, 5.744, 10.14], [9.953, 3.944, 2.086], [1.885, 4.784, 4.052], [1.674, 1.491, 6.706], [5.156, 6.048, 5.49]], "Nb": [[2.23, 5.159, 7.542], [10.308, 7.639, 2.15], [4.768, 1.267, 8.389], [5.806, 7.413, 8.661], [0.553, 2.988, 10.15], [3.854, 8.963, 0.354]], "O": [[9.577, 7.905, 6.642], [5.798, 10.857, 7.912], [7.454, 8.099, 8.948], [8.194, 10.179, 1.16], [10.717, 2.369, 0.468], [6.097, 3.695, 5.783], [2.688, 6.401, 6.021], [1.622, 6.835, 8.537], [1.166, 0.652, 1.806], [8.832, 7.047, 1.164], [5.723, 1.365, 10.074], [2.62, 9.327, 1.929], [0.798, 0.494, 4.63], [4.25, 4.387, 4.076], [6.147, 5.729, 7.717], [2.198, 3.387, 2.085], [5.826, 6.205, 10.235], [3.577, 5.224, 8.844], [4.909, 8.858, 9.764], [10.882, 11.047, 7.121], [0.417, 1.358, 9.136], [5.075, 3.207, 8.228], [5.354, 10.248, 0.873], [2.824, 7.501, 10.704], [1.519, 8.243, 4.064], [9.952, 3.871, 9.337], [3.067, 0.575, 8.578], [8.897, 11.014, 8.651], [10.896, 9.552, 2.395], [9.177, 8.202, 3.64], [2.419, 2.661, 10.513], [0.24, 3.072, 3.776], [1.12, 3.705, 8.172], [10.277, 2.499, 6.65], [0.089, 5.575, 6.75], [4.778, 8.07, 7.191], [4.335, 1.443, 6.45], [6.885, 6.988, 4.415], [6.557, 1.806, 1.735], [0.435, 7.84, 0.642], [2.686, 2.229, 4.492], [9.254, 1.468, 2.587], [7.668, 2.101, 7.241], [8.571, 4.16, 3.903], [0.811, 4.968, 10.905], [8.544, 4.734, 7.161], [2.98, 10.002, 6.161], [0.268, 9.112, 8.949], [2.553, 6.255, 2.496], [1.012, 8.465, 6.642], [10.633, 10.704, 11.023], [6.972, 3.873, 9.516], [4.125, 8.107, 4.466], [3.8, 1.21, 1.787], [10.39, 6.721, 9.417], [8.003, 4.032, 0.729], [4.677, 7.82, 1.717], [5.37, 1.56, 4.064], [6.077, 10.303, 3.472], [8.271, 1.38, 10.876], [2.438, 10.112, 10.741], [8.676, 0.188, 5.518], [3.014, 3.897, 6.383], [10.773, 6.064, 3.102], [4.93, 3.697, 0.2]], "Ti": [[1.06, 6.676, 10.415], [3.15, 7.815, 2.88], [5.414, 0.517, 2.244], [10.656, 10.768, 9.115], [9.304, 0.5, 1.072], [1.032, 10.157, 1.095], [6.896, 3.719, 7.456], [10.89, 7.525, 7.774], [3.371, 2.772, 0.951], [6.996, 2.676, 0.079], [9.207, 0.934, 7.034], [5.116, 4.545, 9.695], [4.417, 2.823, 5.006], [10.266, 4.096, 7.55], [1.316, 1.678, 3.379], [2.483, 8.267, 5.541]]}}, "run_times": ["melt and quench on the learned potential PET-MAD-S 1.6 (with VASP's single points, to correct its pressure), 6 runs (99 to 102 atoms): 5,845 to 15,187 s each on 4 vCPUs (AMD EPYC, Intel Xeon).", "r²SCAN+rVV10 relaxation in VASP, 6 runs (99 to 102 atoms): 538 to 2,567 s each on 16 vCPUs (AMD EPYC, Intel Xeon).", "r²SCAN response to a field in VASP, 4 runs (99 to 102 atoms): 1,994 to 4,393 s each on 16 vCPUs (AMD EPYC, Intel Xeon).", "r²SCAN+rVV10 force constants in VASP, 4 runs (99 to 102 atoms): 946 to 2,299 s each on 16 vCPUs (AMD EPYC, Intel Xeon).", "r²SCAN+rVV10 elastic constants in VASP, 6 runs (99 to 102 atoms): 1,348 to 2,733 s each on 16 vCPUs (AMD EPYC, Intel Xeon).", "HSE06 levels in VASP, 4 runs (99 to 102 atoms): 343 to 694 s each on 16 vCPUs (AMD EPYC, Intel Xeon).", "r²SCAN optical spectrum in VASP, 4 runs (99 to 102 atoms): 1,029 to 1,647 s each on 16 vCPUs (AMD EPYC, Intel Xeon).", "r²SCAN response to a field in VASP (again, by damped steps, as the Born charges had missed their sum rule) (102 atoms): 2,708 s on 16 vCPUs (Intel Xeon)."]}